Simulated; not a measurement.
{"formula": "Sc4Ru2ZnSn", "space_group": "R-3m", "property": "plasma frequency and Fermi velocity", "method": {"name": "r²SCAN", "program": "The DFT code and BoltzTraP2 26.3.1", "known_error": "In our tests on 28 metals, its plasma frequencies missed the measured ones by 13% in the median and were mostly too high, most of all in the magnets Fe and FeSn, at 1.7 and 2.6 times the measured."}, "notes": ["BoltzTraP2 interpolated the bands from 396 irreducible k-points. The sums over the Fermi surface are at 300 K, without spin–orbit coupling. The plasma frequency is Drude's, unscreened. All electrons are taken to have one mean free path λ, which isn't calculated. Correlations that make electrons heavier are left out."], "structure": {"cell": {"a": 4.669, "c": 23.026}, "sites": [["Sc", "6c", 0, 0, 0.1198], ["Sc", "6c", 0, 0, 0.3708], ["Ru", "6c", 0, 0, 0.2496], ["Zn", "3a", 0, 0, 0], ["Sn", "3b", 0, 0, 0.5]], "relaxed_in": "r²SCAN", "starting_structure": "a calculated one from the Alexandria database"}, "values": {"plasma_frequency_eV": 3.61, "rms_fermi_velocity_1e5_m_per_s": 4.61, "resistivity_times_mean_free_path_1e-16_ohm_m2": 17.9, "lowest_plasma_frequency_eV": 3.54, "highest_plasma_frequency_eV": 3.73, "resistivity_times_mean_free_path_along_best_axis_1e-16_ohm_m2": 17.8, "resistivity_times_mean_free_path_along_worst_axis_1e-16_ohm_m2": 18.0}, "ground_state": {"method": "r²SCAN", "program": "dft", "energy_above_hull_meV_per_atom": 67, "magnetic_order": "none"}, "notes_on_the_results": {"notes": ["The plasma frequency is 3.54 eV in the ab plane and 3.73 along c, with a root mean square of 3.61. On their own k-mesh, these sums have 0.42 states per eV and atom at the Fermi level.", "The resistivity times λ is 18.0 × 10⁻¹⁶ Ω m² in the ab plane and 17.8 along c, with a harmonic mean of 17.9."]}, "run_times": {"this_property": ["r²SCAN single point with band energies, 2 runs (8 atoms, 338 k-points): 13 s (bands at 58 k-points) and 21 s (bands at 144 k-points) on 4 vCPUs (AMD EPYC).", "r²SCAN single point with band energies, 3 runs (8 atoms, 338 k-points): from 14 s (bands at 320 k-points) to 16 s (bands at 396 k-points) on 16 vCPUs (AMD EPYC), summing to 45 s.", "BoltzTraP2, band interpolation and Boltzmann transport, 3 runs (8 atoms, 4 bands): from 4 s (58 irreducible k-points) to 4 s (396 irreducible k-points) on 4 vCPUs (AMD EPYC), summing to 12 s.", "Together these used 15 vCPU-minutes."]}}